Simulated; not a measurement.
{"formula": "AgGaSiSe4", "space_group": "I-4", "property": "point defect", "of": {"defect": "interstitial H"}, "method": {"name": "HSE06 supercell at one k-point, with the atoms held where r²SCAN+rVV10 left them after a search in PBEsol, and corrected for its size", "program": "VASP 6.6.1, with our DFT code for the band gap and the permittivities, and pydefect 0.10.1 for the correction", "known_error": "Hydrogen's levels were 0.09 eV from measured ones on average in eight semiconductors."}, "notes": ["Charges from +1 to −1 were calculated, in a supercell of 56 atoms whose images lie 11.5 Å apart. There, at one mean-value k-point, away from Γ, VASP relaxed ten defect structures with PBEsol, and then, with r²SCAN+rVV10, the best at each charge that the defect held. A relaxation stops, often at its first step in the second functional, once it is predicted to gain under 4 meV more in the first or 8 meV in the second, and that gain is counted. One that runs out of steps may have up to 50 meV left. The size correction (after Kumagai and Oba) uses a static permittivity of 9.3 to 10.0 by axis.", "Only its likeliest places were calculated, so a lower one may have been missed. Only the nearest neighbours are listed, so longer bonds may be left out.", "The remaining notes are on the crystal's structure and ground state.", "r²SCAN+rVV10 puts Cu's and Ag's filled d levels too high, so such a compound's gap is typically 0.6 to 1.1 eV too narrow, and can close."], "caution": "Some of these results are doubtful; see the notes after them.", "structure": {"cell": {"a": 5.749, "c": 10.253}, "sites": [["Ag", "2a", 0, 0, 0], ["Ga", "2c", 0, 0.5, 0.25], ["Si", "2b", 0, 0, 0.5], ["Se", "8g", 0.2146, 0.2336, 0.6346]], "relaxed_in": "r²SCAN+rVV10", "starting_structure": "a guess, made by putting other elements into a structure that a learned potential had relaxed, and scaling its cell"}, "values": {"host_band_gap_eV": 2.64, "stable_charges": [1, -1], "transition_levels": [{"charges": "+1/-1", "above_valence_band_eV": 1.54, "below_conduction_band_eV": 1.1}]}, "ground_state": {"method": "r²SCAN+rVV10", "program": "our DFT code", "energy_above_hull_meV_per_atom": 0, "magnetic_order": "none"}, "notes_on_the_results": {"notes": ["VASP then ran HSE06 on four of the defect's structures and on the perfect cell, with the atoms held. Those are the states that were stable in r²SCAN or might become so, and the hybrid hasn't tested any other charge. The valence-band top is the perfect cell's highest level, moved by r²SCAN's step from its k-point to the true top, and the gap of 2.6 eV is HSE06's by our DFT code.", "As the Fermi level rises through the gap, the defect's charge goes from +1 to −1. (+1/−1) lies 1.54 eV above the valence-band top and 1.10 eV below the conduction-band bottom. It takes more than one electron at once (negative U), and there the charge 0 lies 0.78 eV higher.", "Counting from the valence-band top, the study from r²SCAN+rVV10's energies, in the same gap, has (+1/−1) at 1.43 eV.", "At a charge of +1, it has 1 Se at 1.49 Å. At a charge of −1, it has 1 Si at 1.49 Å.", "HSE06 often makes so wide a gap too narrow, by a few tenths of an eV or, in the widest, by over 2 eV, so levels may lie further from one edge or both than is given, and one just inside the true gap may be missed."]}, "run_times": {"this_property": ["Our DFT code, r²SCAN single point, 2 runs (7 atoms): 9 s (4×4×4 k-mesh) and 13 s (245 k-points) on 4 vCPUs (AMD EPYC).", "Our DFT code, r²SCAN single point with band energies, 2 runs (7 atoms, 4×4×4 k-mesh): 8 s (bands at 13 k-points) and 14 s (bands at 63 k-points) on 4 vCPUs (AMD EPYC).", "Our DFT code, HSE06 single point with band energies (7 atoms, 4×4×4 k-mesh, bands at 3 k-points): 2.2 min on 16 vCPUs (Intel Xeon).", "Our DFT code, r²SCAN single point with band energies (7 atoms, 5×5×5 k-mesh, bands at 4 k-points): 14 s on 4 vCPUs (Intel Xeon).", "Our DFT code, r²SCAN DFPT Γ-point phonons, permittivity and Born charges with their ground state (7 atoms, 5×5×5 k-mesh, further k-points of its own for the field's response): 51 s on 16 vCPUs (Intel Xeon).", "pydefect, finite-size charge corrections, 15 runs: 2 to 4 s each on 4 vCPUs, summing to 39 s.", "Its runs, timed or not, include those on the perfect crystal, and the semilocal search for the defect's structures."]}}